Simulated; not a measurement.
{"formula": "LiTlThSe3", "space_group": "Cmcm", "property": "lattice thermal conductivity", "of": {"temperature_K": 300}, "method": {"name": "harmonic phonons by finite displacements in r²SCAN+rVV10", "program": "Our DFT code for the forces and phonopy 4.13 for the interpolation, with our own scripts for the force constants and sums", "known_error": "In our tests of r²SCAN, 11 of 136 crystals with a measured structure had an imaginary mode, and in 7 crystals whose lowest mode was at 20i to 73i cm⁻¹, VASP's lay within 9 cm⁻¹ of it."}, "notes": ["Wavevectors q are in the reciprocal axes of the conventional cell. After ≡ comes the shortest equivalent one.", "The vibrations are calculated without spin–orbit coupling, which can shift them with such heavy atoms.", "The remaining notes are on the crystal's structure and ground state.", "The gap in r²SCAN+rVV10 is typically 20 to 30% too narrow, by our tests."], "caution": "Some of these results are doubtful; see the notes after them.", "structure": {"cell": {"a": 4.308, "b": 13.811, "c": 11.199}, "sites": [["Li", "4c", 0, 0.4577, 0.25], ["Tl", "4c", 0, 0.7406, 0.25], ["Th", "4a", 0, 0, 0], ["Se", "4c", 0, 0.0604, 0.25], ["Se", "8f", 0, 0.3661, 0.0555]], "relaxed_in": "r²SCAN+rVV10", "starting_structure": "a calculated one from the Open Quantum Materials Database"}, "values": {"conductivity_W_per_m_K": null}, "ground_state": {"method": "r²SCAN+rVV10", "program": "our DFT code", "energy_above_hull_meV_per_atom": 21, "magnetic_order": "none"}, "notes_on_the_results": {"notes": ["No conductivity was calculated, since the Boltzmann equation needs every phonon to be real.", "There are imaginary modes at 1 of the 6 wavevectors that were calculated. The lowest calculated mode is 11i cm⁻¹ at the zone-boundary point q = (1, 0, 0) ≡ (0, 1, 0). It has 53% of its kinetic energy on Tl, 24% on Th and 23% on Se, and moves the atoms mostly along c. Tl moves furthest. So the crystal would probably distort at 0 K, unless zero-point motion prevents it. Heat can make such a structure stable, which harmonic phonons can't show."]}, "run_times": {"this_property": ["Our DFT code, r²SCAN+rVV10 single point (12 atoms, 96 k-points): 56 s on 4 vCPUs (Intel Xeon).", "Our DFT code, r²SCAN+rVV10 single point, 56 runs: from 8 s (12 atoms, 96 k-points) to 2.0 min (24 atoms, 48 k-points) on 16 vCPUs, summing to 40 min.", "Our DFT code, r²SCAN DFPT permittivity and Born charges with their ground state (12 atoms, 81 k-points, further k-points of its own for the field's response): 20 s on 16 vCPUs (AMD EPYC).", "phonopy, phonon spectrum and thermal properties from given force constants (12 atoms): 3 s on 4 vCPUs (AMD EPYC).", "phonopy, phonon density of states from given force constants (12 atoms): 2 s on 4 vCPUs (AMD EPYC).", "Together these used 11 vCPU-hours."]}}